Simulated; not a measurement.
{"formula": "YbIn3", "space_group": "Pm-3m", "property": "sound speeds, the Debye temperature, and rough estimates of the thermal conductivity", "method": {"name": "Christoffel's equation for sound, starting from the crystal as relaxed in PBEsol", "program": "dft", "run_in": "PBEsol", "by_quantity": ["Debye temperature, longitudinal speed of sound, transverse speed of sound: PBEsol, from the elastic constants"], "in_general": "The elastic constants, from strained cells in the ground state's own method, give the speeds and the Debye temperature. Cahill's model gives the conductivity of a glass, and Slack's formula a rough one for the crystal, with no scattering calculated and the anharmonicity guessed from Poisson's ratio. In our test on 51 measured crystals, with r²SCAN's elastic constants, Slack's was typically off by a factor of 2.6, either way. The ground state's own program gives the stresses. Our own scripts fit the elastic constants to them, and apply the published formulas."}, "values": {"longitudinal_sound_speed_of_a_polycrystal_in_km/s": 3.29, "shear_sound_speed_of_a_polycrystal_in_km/s": 1.92, "Debye_mean_of_the_sound_speeds_in_km/s": 2.13, "highest_sound_speed_in_any_direction_in_km/s": 3.4, "lowest_sound_speed_in_any_direction_in_km/s": 1.75, "acoustic_impedance_of_a_polycrystal_in_MRayl": 29.9, "Debye_temperature_from_the_elastic_constants_in_K": 221, "least_lattice_thermal_conductivity_at_300_K_by_Cahill's_model_in_W/(m_K)": 0.47, "lattice_thermal_conductivity_at_300_K_by_Slack's_formula_in_W/(m_K)": null}, "structure": {"cell": {"a": 4.557}, "sites": [["Yb", "1a", 0, 0, 0], ["In", "3c", 0, 0.5, 0.5]], "relaxed_in": "PBEsol", "starting_structure": "a measured one from the Crystallography Open Database"}, "notes_on_the_results": {"notes": ["Sound, from the elastic constants by the DFT code's PBEsol: in a polycrystal 3.29 km/s lengthwise and 1.92 in shear, from a bulk modulus of 53.8 GPa, a shear modulus of 33.6 GPa and a density of 9.08 g/cm³. Its acoustic impedance is 29.9 MRayl.", "The three waves' speeds in km/s are 3.16, 2.05 and 2.05 along a. Over all directions they range from 1.75 to 3.40.", "Debye temperature: 221 K, from a mean speed of 2.13 km/s, which is over the single crystal's directions and weights the slowest waves most.", "Cahill's model gives 0.47 W/(m K) at 300 K for the conductivity that its lattice would have as a glass, which is roughly the least that it could have.", "In PBEsol it is a metal, whose electrons carry and scatter heat, so Slack's estimate is left out."]}, "run_times": {"this_calculation": ["PBEsol relaxation in a fixed cell for the elastic constants, 2 runs (4 atoms, 16×16×16 k-mesh, 1 step): 8 s each on 16 vCPUs (AMD EPYC)."]}}